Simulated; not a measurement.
{"formula": "Ba3Lu2Zn5O11", "space_group": "F-43m", "property": "electric field gradients and quadrupole couplings", "method": {"name": "r²SCAN", "program": "dft", "known_error": "In our tests on 74 crystals, 83 quadrupole couplings of various elements lay typically 10% from the measured ones, and within 25% four times in five, though small ones can be far off."}, "notes": ["The gradients are for atoms at rest. Vzz is the tensor's principal value of largest size. A coupling is the size of eQVzz/h, for the isotope's tabulated quadrupole moment Q (Stone, IAEA, INDC(NDS)-0833, 2021). A site's number counts its element's sites in the structure's order.", "Spin–orbit coupling is left out, which can move the gradients at and beside Lu. In our tests it moved some heavy elements' by next to nothing, and Bi's in Bi₂Se₃ by over half.", "The remaining notes are on the crystal's structure and ground state.", "The gap in r²SCAN is typically 20 to 30% too narrow, by our tests."], "caution": "Some of these results are doubtful; see the notes after them.", "values": {"sites": {"Ba": {"Vzz_1e21_V_per_m2": -7.68, "asymmetry": 0.59, "isotope": "137Ba", "quadrupole_coupling_size_MHz": 43.8, "highest_NQR_line_MHz": 23.1}, "Lu": {"Vzz_1e21_V_per_m2": -0.168, "asymmetry": 0.0, "isotope": "175Lu", "quadrupole_coupling_size_MHz": 14.1, "highest_NQR_line_MHz": 3.03}, "Zn1": {"Vzz_1e21_V_per_m2": 0.4, "asymmetry": 0.0, "Vzz_axis": "along ⟨111⟩ (towards a neighbouring O)", "isotope": "67Zn", "quadrupole_coupling_size_MHz": 1.19, "highest_NQR_line_MHz": 0.357}, "Zn2": {"Vzz_1e21_V_per_m2": 1.82, "asymmetry": 0.76, "Vzz_axis": "along ⟨100⟩", "isotope": "67Zn", "quadrupole_coupling_size_MHz": 5.37, "highest_NQR_line_MHz": 1.48}, "O1": {"Vzz_1e21_V_per_m2": 0.0}, "O2": {"Vzz_1e21_V_per_m2": 0.0}, "O3": {"Vzz_1e21_V_per_m2": 1.99, "asymmetry": 0.0, "isotope": "17O", "quadrupole_coupling_size_MHz": 1.23, "highest_NQR_line_MHz": 0.37}, "O4": {"Vzz_1e21_V_per_m2": -1.12, "asymmetry": 0.0, "isotope": "17O", "quadrupole_coupling_size_MHz": 0.693, "highest_NQR_line_MHz": 0.208}, "O5": {"Vzz_1e21_V_per_m2": 3.37, "asymmetry": 0.83, "isotope": "17O", "quadrupole_coupling_size_MHz": 2.09, "highest_NQR_line_MHz": 0.567}}}, "structure": {"cell": {"a": 13.452}, "sites": [["Ba", "24f", 0.2057, 0, 0], ["Lu", "16e", 0.3362, 0.3362, 0.3362], ["Zn", "16e", 0.5835, 0.5835, 0.5835], ["Zn", "24g", 0.5833, 0.25, 0.25], ["O", "4a", 0, 0, 0], ["O", "4b", 0.5, 0.5, 0.5], ["O", "16e", 0.169, 0.169, 0.169], ["O", "16e", 0.8416, 0.8416, 0.8416], ["O", "48h", 0.1659, 0.1659, 0.4996]], "relaxed_in": "r²SCAN", "starting_structure": "a measured one from the Crystallography Open Database"}, "ground_state": {"method": "r²SCAN", "program": "dft", "energy_above_hull_meV_per_atom": 0, "magnetic_order": "none"}, "notes_on_the_results": {"notes": ["Where the asymmetry is near 1, Vzz's sign and axis say little."]}, "run_times": {"this_property": ["r²SCAN single point with electric field gradients (42 atoms, 4×4×4 k-mesh): 62 s on 4 vCPUs (AMD EPYC)."]}}